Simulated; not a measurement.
{"formula": "InTiSbO6", "space_group": "P-31c", "property": "spin–orbit splittings at the band edges", "method": {"name": "r²SCAN with spin–orbit coupling", "program": "dft", "known_error": "In our tests on 11 semiconductors with no atom heavier than tellurium, r²SCAN's split-off energies were typically 5% under the measured ones (in Carrier and Wei, arXiv:cond-mat/0403409), while its gaps are usually too narrow, and its spin splittings have had only one test against measurement (Sakano et al., arXiv:1205.3005)."}, "notes": ["The bands, and so the gap, were made self-consistent with spin–orbit coupling, with no atom moved.", "The crystal has an inversion, which with time reversal keeps every level twofold, so no band's spins are split.", "Coordinates of k are in the reciprocal axes of the conventional cell.", "The remaining notes are on the crystal's structure and ground state.", "In a wide-gap oxide of Ti, V, Nb, Ta, Mo or W, the gap in r²SCAN is typically 0 to 15% below the measured edge of absorption, by our tests."], "structure": {"cell": {"a": 5.147, "c": 9.165}, "sites": [["In", "2b", 0, 0, 0], ["Ti", "2c", "1/3", "2/3", 0.25], ["Sb", "2d", "2/3", "1/3", 0.25], ["O", "12i", 0.0027, 0.3555, 0.1345]], "relaxed_in": "r²SCAN", "starting_structure": "a calculated one from the Alexandria database"}, "values": {"r²SCAN_gap_without_the_coupling_eV": 3.19, "r²SCAN_gap_with_the_coupling_eV": 3.2, "valence_top_at": "near k = (0.25, 0, 0)", "conduction_bottom_at": "Γ", "valence_spin_splitting_meV": 0, "valence_spin_splitting_coefficient_α_eV_Å": 0, "conduction_spin_splitting_meV": 0, "conduction_spin_splitting_coefficient_α_eV_Å": 0}, "ground_state": {"method": "r²SCAN", "program": "dft", "energy_above_hull_meV_per_atom": 48, "magnetic_order": "none"}, "notes_on_the_results": {"notes": ["Without the coupling, neither edge is a threefold level that lies clear of the other bands, so no split-off energy is given."]}, "run_times": {"this_property": ["r²SCAN+SOC single point with band energies (18 atoms, 48 k-points, with a search for the band edges over many further k-points): 13 s on 16 vCPUs (AMD EPYC)."]}}